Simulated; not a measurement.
{"formula": "Ca2ZnSnO5", "space_group": "Cmc2_1", "property": "refractive index and optical absorption", "method": {"name": "r²SCAN by independent particles, moved to HSE06's gap, without excitons, local fields, phonons or spin–orbit coupling", "program": "dft", "known_error": "In our tests on 54 crystals with direct gaps over 1.2 eV, it missed the refractive index measured below the gap by 3% on average, while Abbe numbers were about a quarter too high, and absorption near the edge was often only half the measured."}, "notes": ["The onsets share the error of HSE06's gap. In our tests on 31 oxides and halides of Zn, Cd, Ga, In, Ge, Sn or Sb, HSE06's gap was nearly always narrower than the measured one, by 0.55 eV on average.", "The remaining notes are on the crystal's structure and ground state.", "The gap in r²SCAN is typically 20 to 30% too narrow, by our tests."], "values": {"refractive_index_at_long_wavelengths": 1.89, "electronic_permittivity": 3.59, "refractive_index_at_589_nm": 1.93, "refractive_index_at_589_nm_by_polarisation": {"along a": 1.94, "along b": 1.94, "along c": 1.91}, "birefringence_at_long_wavelengths": 0.032, "birefringence_at_589_nm": 0.032, "abbe_number": 33, "onset_of_direct_absorption_at_1_per_μm_eV": 3.86, "onset_above_band_gap_eV": 0.14, "onset_of_direct_absorption_at_10_per_μm_eV": 5.28, "direct_absorption_at_589_nm_per_μm": 0, "efficiency_of_an_ideal_solar_cell_0.5_μm_thick_by_direct_absorption_percent": 0.3}, "structure": {"cell": {"a": 3.209, "b": 13.548, "c": 10.451}, "sites": [["Ca", "4a", 0, 0.1138, 0], ["Ca", "4a", 0, 0.1216, 0.4506], ["Zn", "4a", 0, 0.4904, 0.2413], ["Sn", "4a", 0, 0.228, 0.7044], ["O", "4a", 0, 0.0773, 0.681], ["O", "4a", 0, 0.2747, 0.3356], ["O", "4a", 0, 0.2796, 0.0681], ["O", "4a", 0, 0.3748, 0.6699], ["O", "4a", 0, 0.4977, 0.9277]], "relaxed_in": "r²SCAN", "starting_structure": "a calculated one from the Alexandria database"}, "ground_state": {"method": "r²SCAN", "program": "dft", "energy_above_hull_meV_per_atom": 79, "magnetic_order": "none"}, "notes_on_the_results": {"notes": ["Every transition is moved up by 1.11 eV, which makes the least direct gap 3.72 eV, as in HSE06. That is also its band gap.", "The transition across r²SCAN's least direct gap, at Γ, is weak: its Kane energy 2|p|²/m is 0.99 eV, as a mean over polarisations (3.0 along a, 0.00 along b and 0.00 along c). The first transition at that point whose mean Kane energy is 1 eV or more lies 0.17 eV higher.", "Some polarisation reaches 1 per μm at 3.74 eV, and at 4.04 eV all of them do, a spread of 0.30 eV. By axis, it is first reached at 3.74 eV along a, 4.04 eV along b and 3.90 eV along c.", "Up to 11 eV, the mean ε₂, smoothed by 0.1 eV, has peaks of 3.5 at 8.2 eV and 4.4 at 10.6 eV."]}, "run_times": {"this_property": ["HSE06 single point with band energies (18 atoms, 81 k-points, bands at 4 k-points): 36 s on 16 vCPUs (AMD EPYC).", "r²SCAN single point with independent-particle optics (18 atoms, 80 k-points, 147 bands, k·p interpolation between the k-points): 90 s on 4 vCPUs (AMD EPYC).", "r²SCAN single point with independent-particle optics (18 atoms, 80 k-points, 1 k-point for the optics, 48 empty bands): 43 s on 4 vCPUs (AMD EPYC).", "Together these used 18 vCPU-minutes."]}}